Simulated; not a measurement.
{"formula": "Ba3Au2Al4", "space_group": "C2/m", "property": "Mössbauer parameters", "of": {"nucleus": "197Au"}, "method": {"name": "r²SCAN", "program": "dft", "known_error": "Those of linear gold(I) were 11 to 38% too small, and those of square-planar gold(III) up to 1.9 mm/s off, most of all where the measured one is near zero."}, "notes": ["Spin–orbit coupling is left out, which can move the gradients at and beside Au. In our tests it moved some heavy elements' by next to nothing, and Bi's in Bi₂Se₃ by over half.", "The line was fitted to shifts from −1.47 to +2.45 mm/s, so one outside that range may be further off."], "values": {"sites": {"Au": {"isomer_shift_mm_per_s": null, "quadrupole_splitting_mm_per_s": -1.89, "Vzz_1e21_V_per_m2": -16.3, "asymmetry": 0.75, "Vzz_axis": "along c"}}}, "structure": {"cell": {"a": 12.588, "b": 4.492, "c": 9.689, "beta": 108.82}, "sites": [["Ba", "2a", 0, 0, 0], ["Ba", "4i", 0.4128, 0, 0.3147], ["Au", "4i", 0.3125, 0, 0.696], ["Al", "4i", 0.1693, 0, 0.4306], ["Al", "4i", 0.2687, 0, 0.9361]], "relaxed_in": "r²SCAN", "starting_structure": "a calculated one from the Alexandria database"}, "ground_state": {"method": "r²SCAN", "program": "dft", "energy_above_hull_meV_per_atom": 80, "magnetic_order": "none"}, "notes_on_the_results": {"notes": ["The parameters are for atoms at rest. Velocities are for the γ ray of 77.3 keV. The splitting has the sign of eQVzz, for the ground level's tabulated quadrupole moment Q of +547 mb (Stone, IAEA, INDC(NDS)-0833, 2021).", "At Au the isomer shift comes out as +5.40 mm/s.", "By Löwdin's projections in the DFT code, Au's d orbitals hold 9.59 electrons, and dxy + dx²−y² − (dxz + dyz)/2 − dz² is +0.05, with z along the axis of Vzz. These counts move charge from anions to cations, so they compare only between sites with like neighbours, and to about 0.03 electron. A positive imbalance makes Vzz more positive, but uneven p orbitals, which aren't counted, often outweigh it.", "The isomer shift is against a source in Pt, from the density at the nucleus by a straight line that is fitted to the measured shifts of 12 sites. It misses those by nearly a fifth of their range, so the shift isn't given as a value."]}, "run_times": {"this_property": ["r²SCAN single point with electric field gradients (9 atoms, 1,680 k-points): 45 s on 16 vCPUs (Intel Xeon).", "r²SCAN single point with electric field gradients on a coarser k-mesh as a check (9 atoms, 768 k-points): 55 s on 4 vCPUs (Intel Xeon).", "r²SCAN single point (9 atoms, 400 k-points): 13 s on 16 vCPUs (AMD EPYC).", "Together these used 19 vCPU-minutes."]}}